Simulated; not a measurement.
{"formula": "MnFeSi2O6", "space_group": "C2/c", "property": "lattice thermal conductivity", "of": {"temperature_K": 600}, "method": {"name": "the phonons' Boltzmann equation with three-phonon, four-phonon and isotope scattering but none by spins, and wave-like tunnelling between branches, on forces from r²SCAN+U", "program": "The DFT code, phono3py 4.13 and FourPhonon 1.3, with our own scripts for the force constants", "known_error": "In our test of r²SCAN near 300 K on 7 crystals with such strongly damped phonons, it was typically a factor of 1.4 from the measured value, and mostly too low. None of those was a metal or a magnet, or held hydrogen."}, "notes": ["The crystal is taken as perfectly ordered, and any mixing of its elements on one kind of site, as in a solid solution, would usually lower the conductivity, and greatly if their masses differ widely.", "The conductivity is a mean over directions, for the perfect lattice as it is at 0 K, whether or not that survives to this temperature.", "The force constants were fitted to the forces in 70 randomly displaced supercells, with Born charges found by perturbation theory with PBEsol+U, on the crystal as relaxed in that, with a U of 3.5 eV on Fe and 3.9 eV on Mn.", "The forces are those of the antiferromagnetic state that was calculated, at 0 K. Heat that the spins carry is left out, and so is their scattering of phonons. That scattering would lower the lattice's part, above all where the spins are disordered. In our test at 300 K, MnF₂, MnO and MnTe, and NiO and Fe₂O₃ with a U, came out at 0.7 to 1.4 times their measured conductivities, but Cr₂O₃ at 3.4 times.", "The strongest bonds set the cubic forces' share, which says little of a loosely held atom.", "The carriers' medians are weighted by the heat that each mode carries, and that of the free path needn't be the product of the other two. These medians follow whichever modes still carry the heat, so more scattering can raise them.", "The carriers' speed along a direction is only its part that way, and the figures that name no direction are of the mean.", "Branches are counted from the lowest at each wavevector.", "The phonons' mesh has 350 wavevectors, and a listed mode's share of the heat is that of all its equivalent wavevectors together. The modes nearest Γ also stand for the longer waves that the mesh misses, so their shares, and those of the lowest frequencies, depend on the mesh. The four-phonon rates are sampled at random, so the lifetime and share of a mode that is scattered mostly that way can be far off.", "Tunnelling between branches is in the conductivity, and is left out of the shares of the heat and of the medians.", "An element's sites are numbered in the order in which the structure lists them.", "The heat capacity and the diffusivity too are the vibrations' alone.", "Wavevectors q are in the reciprocal axes of the conventional cell.", "The remaining notes are on the crystal's structure and ground state.", "In our tests on oxides, the gap in r²SCAN with a U missed measured ones by 0.5 eV on average, and was about as often too wide as too narrow.", "r²SCAN+U can choose the wrong magnetic order, or give one to a crystal that really has none."], "caution": "Some of these results are doubtful; see the notes after them.", "values": {"conductivity_W_per_m_K": 2.7, "conductivity_by_axis_W_per_m_K": {"a": 2.0, "b": 2.0, "c": 4.0}, "principal_conductivities_W_per_m_K": [2.0, 2.0, 4.2], "isotopically_pure_conductivity_W_per_m_K": 2.7, "conductivity_in_100_nm_grains_W_per_m_K": 2.4, "conductivity_by_axis_within_one_100_nm_grain_W_per_m_K": {"a": 1.8, "b": 1.7, "c": 3.8}, "frequency_below_which_heat_is_carried_in_100_nm_grains_cm-1": {"50%": 93, "90%": 658}, "percent_of_heat_by_the_lowest_three_branches_in_100_nm_grains": 53, "lattice_thermal_diffusivity_mm2_per_s": 0.86, "isochoric_heat_capacity_MJ_per_m3_K": 3.17, "heat_carriers": {"median_free_path_nm": 4.4, "median_speed_km_per_s": 3.1, "median_lifetime_ps": 1.5, "percent_of_heat_capacity_that_carries_half_the_heat": 1.3}, "heat_carriers_along_the_best_direction": {"median_speed_km_per_s": 2.4, "median_lifetime_ps": 0.9, "percent_of_heat_capacity_that_carries_half_the_heat": 2.6}, "heat_carriers_along_the_worst_direction": {"median_speed_km_per_s": 2.0, "median_lifetime_ps": 1.9, "percent_of_heat_capacity_that_carries_half_the_heat": 0.53}, "frequency_below_which_heat_is_carried_cm-1": {"50%": 76, "90%": 535}, "percent_of_heat_by_frequency_cm-1": {"0 to 100": 60, "100 to 200": 16, "200 to 300": 7, "300 to 400": 3, "400 to 500": 2, "500 to 600": 2, "600 to 700": 2, "700 to 800": 3, "over 800": 5}, "percent_of_heat_by_branch": {"1": 17, "2": 26, "3": 17, "4": 2, "5": 2, "6": 1, "7 to 60": 35}, "modes_that_carry_the_most_heat": [{"branch": 2, "at": "q = (0, 1/5, 0)", "equivalent_wavevectors": 2, "frequency_cm-1": 29, "speed_km_per_s": 4.0, "lifetime_ps": 34, "percent_of_heat": 4.9}, {"branch": 3, "at": "q = (1/5, 0, 0)", "equivalent_wavevectors": 2, "frequency_cm-1": 49, "speed_km_per_s": 6.8, "lifetime_ps": 10, "percent_of_heat": 4.1}, {"branch": 2, "at": "q = (0, 0, 1/7)", "equivalent_wavevectors": 2, "frequency_cm-1": 40, "speed_km_per_s": 4.0, "lifetime_ps": 20, "percent_of_heat": 3.8}, {"branch": 3, "at": "q = (0, 1/5, 0)", "equivalent_wavevectors": 2, "frequency_cm-1": 41, "speed_km_per_s": 5.6, "lifetime_ps": 12, "percent_of_heat": 3.2}, {"branch": 1, "at": "q = (1/5, 1/5, 0)", "equivalent_wavevectors": 4, "frequency_cm-1": 31, "speed_km_per_s": 3.0, "lifetime_ps": 18, "percent_of_heat": 2.5}, {"branch": 3, "at": "q = (1/5, 1/5, 0)", "equivalent_wavevectors": 4, "frequency_cm-1": 66, "speed_km_per_s": 6.0, "lifetime_ps": 3.3, "percent_of_heat": 1.9}, {"branch": 2, "at": "q = (1/5, 1/5, 0)", "equivalent_wavevectors": 4, "frequency_cm-1": 38, "speed_km_per_s": 4.0, "lifetime_ps": 7.2, "percent_of_heat": 1.8}, {"branch": 2, "at": "q = (1/5, 0, −1/7)", "equivalent_wavevectors": 2, "frequency_cm-1": 39, "speed_km_per_s": 4.4, "lifetime_ps": 6.8, "percent_of_heat": 1.5}], "heat_capacity_weighted_anharmonic_linewidth_percent_of_frequency": 4.9, "cubic_forces_at_classical_thermal_displacements_percent_of_harmonic": 20, "four_phonon_percent_of_heat_carrying_phonons_scattering": 17, "tunnelling_percent_of_conductivity": 30}, "structure": {"cell": {"a": 9.852, "b": 9.311, "c": 5.318, "beta": 109.41}, "sites": [["Mn", "4e", 0, 0.1013, 0.25], ["Fe", "4e", 0, 0.7487, 0.25], ["Si", "8f", 0.1992, 0.4157, 0.2313], ["O", "8f", 0.1213, 0.2646, 0.1258], ["O", "8f", 0.1261, 0.0875, 0.6613], ["O", "8f", 0.1464, 0.5265, 0.9754]], "relaxed_in": "r²SCAN+U (U = 1.7 eV on Mn and 2.5 eV on Fe)", "starting_structure": "a calculated one from the Alexandria database"}, "ground_state": {"method": "r²SCAN+U", "program": "dft", "energy_above_hull_meV_per_atom": 3, "magnetic_order": "antiferromagnetic"}, "notes_on_the_results": {"notes": ["The direction of the lowest principal value lies 3° from a.", "The conductivity would be 17% higher without four-phonon scattering, and 1% lower in the relaxation-time approximation.", "Our own correction for the longest sound waves, which phono3py's mesh samples poorly, gives 10% of the conductivity.", "The grains' walls are taken to scatter every phonon. The conductivity in grains includes 0.82 W/(m K) of tunnelling, which was calculated again with the walls' scattering added to the modes' widths. The values by axis within one grain include tunnelling.", "Tunnelling isn't calculated again for the mean values without four-phonon scattering and with one isotope of each element, but is held at 0.81 W/(m K).", "By the fitted force constants, the lowest optical mode at Γ is 97 cm⁻¹, with 73% of its kinetic energy on O (63% on O3) and 12% on Fe; and the lowest mode of the waves that double the cell, at the zone-boundary point q = (1, 0, 0), is 20 cm⁻¹, with 60% of its kinetic energy on O (47% on O3), 19% on Fe and 14% on Si. Under 40 cm⁻¹ the fit can be off by tens of cm⁻¹, and can hide a weak instability. A mode can be low because its atoms are heavy, so these shares needn't show which atom is held most loosely.", "At 600 K its phonons are strongly damped. Heat then also shifts their frequencies, which is left out, and can change the value by a third or more.", "In its harmonic spectrum, by frozen waves, a mode at Γ or on the zone's boundary is too soft, beside the calculation's noise, to be sure of its frequency or that it's real.", "The remaining notes are on the crystal's structure and ground state.", "The crystal's relaxation moved far from the starting structure."]}, "run_times": {"this_property": ["Drawing of randomly displaced supercells: 3 s on 4 vCPUs (Intel Xeon).", "r²SCAN+U single point, 74 runs (spin-polarised): from 18 s (80 atoms, 4 k-points) to 76 s (100 atoms, 2×2×2 k-mesh) on 16 vCPUs (AMD EPYC), summing to 47 min.", "PBEsol+U single point, 4 runs (20 atoms, spin-polarised): from 11 s (24 k-points, light settings) to 18 s (40 k-points) on 4 vCPUs (AMD EPYC), summing to 56 s.", "PBEsol+U single point (20 atoms, 168 k-points, spin-polarised): 21 s on 16 vCPUs (AMD EPYC).", "PBEsol+U search for the lowest filling of the orbitals, 2 runs (20 atoms, 12 k-points, spin-polarised, light settings): 13 to 28 s each on 4 vCPUs (AMD EPYC).", "PBEsol+U relaxation (20 atoms, 40 k-points, spin-polarised, 6 steps): 23 s on 16 vCPUs (Intel Xeon).", "PBEsol+U single point with band energies, 2 runs (20 atoms, 168 k-points, spin-polarised): 22 s (bands at 10 k-points) and 38 s (bands at 105 k-points) on 16 vCPUs (AMD EPYC).", "PBEsol+U DFPT permittivity and Born charges with their ground state (20 atoms, 75 k-points, further k-points of its own for the field's response, spin-polarised): 99 s on 16 vCPUs (Intel Xeon).", "phono3py and FourPhonon, phonon Boltzmann transport with three-phonon scattering and randomly sampled four-phonon processes, after a fit of force constants to given forces (20 atoms, 350 three-phonon q-points): 6.3 min on 16 vCPUs (Intel Xeon).", "Together these used 15 vCPU-hours."]}}